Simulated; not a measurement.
{"material": "amorphous SiO₂/largely crystalline HfO₂ with an oxide layer of 75% Sc and 25% Gd", "family": "dipole layers between amorphous silica and largely crystalline hafnia", "design": {"dopant": "Sc", "codopant": "Gd", "share": 25}, "added_cations_1e14_per_cm2": {"Gd": 1.81, "Sc": 5.44}, "method": "Learned potentials made this structure. NEP89 quenched the two films, and PET-MAD relaxed them, and then, with every mass set to 25 u, melted the middle of the stack at 5000 K, held it at 3200 K for 4.5 ps, cooled it to 1400 K in 9 ps and then to 100 K, and relaxed it. r²SCAN in VASP at 420 eV (PAW, Γ point, dipole correction) then relaxed it for up to 12 steps, towards 0.12 eV/Å. Atoms tagged 0 stayed where the potentials put them, and those tagged 2 moved as one body. A threshold shift is the vacuum step of a blank, which is the same stack with a layer of HfO₂, less this stack's. The learned potential is poor for open 4f shells, so it melted Y in place of Gd, and only the DFT relaxation tells the two apart. There Gd is trivalent, with its 4f electrons held in the core, so their levels are left out of the gap. Our DFT code has no PAW file of Eu, Gd or Yb with 4f in the core, so VASP calculated these cells. The undoped ones are our DFT code's.", "check_against_measurements": "This method missed its check: for six elements, differences between mean shifts were 0.32 V off, where 0.25 was allowed and predicting no change gives 0.44. That supports a large change's direction, and not its size. The other quantities are unchecked. Measured with Gd alone, in other stacks: about −0.35 V from a cap of unknown dose, though +0.11 V without the gate's silicon overlayer (Caraveo-Frescas et al., Applied Physics Letters, 2012). Measured with Sc alone, in other stacks: −0.05 V for a whole film of its oxide, with fixed charge taken out (Adachi et al., ECS Transactions 11(4), 157, 2007).", "limits": "There is no silicon channel, gate metal or fixed charge, and the layer was put at the interface by hand. The potentials have no explicit long-range electrostatics. PET-MAD's energies favour large dipoles more than r²SCAN's do, so it probably exaggerates differences between layers. The slab's free faces can set its gap. The melt's height is fixed by an assumed volume for each oxide, which the added thickness mostly repeats.", "note": "This is one small glass. Its step scatters from glass to glass by 0.6 to 1.2 V, depending on the layer, so only the mean of many is a prediction. A state's shares are of its weight inside VASP's PAW spheres, and another division would give other shares.", "zero_of_the_shifts": "The blank only adds HfO₂ to HfO₂, which should shift nothing, yet its vacuum step lies 0.26 ± 0.05 V from that of the stack with no layer, for an unknown cause. So the zero of these shifts is unsure by about that much, and those from the blank were mostly more negative than the measured ones.", "threshold_shift_of_all_cells_V": {"mean": -0.302, "standard_error": 0.073, "cells": 128, "mean_from_the_stack_with_no_layer": -0.037}, "r2SCAN": {"vacuum_step_hafnia_less_silica_eV": -0.182, "slab_gap_eV": 3.296, "highest_filled_state_shares": {"O": 0.93, "Si": 0.0, "Hf": 0.03, "Sc": 0.04, "Gd": 0.0}, "lowest_empty_state_shares": {"O": 0.1, "Si": 0.03, "Hf": 0.01, "Sc": 0.81, "Gd": 0.05}, "threshold_shift_V": -1.338, "largest_force_left_eV_per_angstrom": 0.247, "dopants": {"Gd": {"effective_coordination_number": 5.11, "oxygen_bond_angstrom": 2.291, "share_of_its_oxygens_on_Si": 0.1, "share_of_its_oxygens_on_Hf": 0.7}, "Sc": {"effective_coordination_number": 4.56, "oxygen_bond_angstrom": 2.071, "share_of_its_oxygens_on_Si": 0.24, "share_of_its_oxygens_on_Hf": 0.69}}, "Si_O_Si_bridges": 46, "oxygens_on_one_Si": 4, "O_O_bonds": 0}, "structure_from_the_learned_potentials": {"cell_angstrom": [10.5, 10.5, 29.0], "elements": "O Si O Si O O O Si O O Si Si O O Si Si O Si O Si O O O O O O Si O O Si Si O Si O O O O O O O O O Si O Si Si Si Si O O O O O O O O Si Si O O O O Si Si O O Si O O O O Si O O Hf O Hf O O O O O O O Hf Hf O Hf O O O O O O O O O O O Hf O Hf O O O Hf Hf O Hf O Hf O O O O Hf O O O O O Hf Hf Hf O Hf O Hf O O O O O Hf Hf O Hf Hf Hf O Hf O Hf O O O O Sc O O Sc O O O Gd O Gd Sc Sc Sc O O Sc O", "tags": "10011010111001110001011000111001110010000001100101111000100010110011111012112111111111122212211122222221211122212221212122211111222121122221112211111111111111111111", "positions_angstrom": [[5.845, 1.351, 12.137], [8.084, 5.656, 6.654], [2.458, 1.23, 7.85], [1.678, 0.812, 11.903], [4.093, 6.056, 9.955], [4.621, 7.228, 5.559], [2.598, 3.171, 9.859], [8.967, 0.831, 7.238], [4.201, 7.142, 12.352], [5.71, 8.099, 10.466], [3.18, 3.44, 11.328], [7.81, 8.662, 6.855], [7.625, 8.585, 8.488], [9.85, 7.27, 12.578], [3.254, 6.32, 11.293], [6.572, 9.159, 9.589], [8.011, 5.58, 8.282], [2.859, 3.557, 5.821], [8.404, 7.239, 6.327], [8.376, 6.809, 12.21], [5.014, 1.647, 7.296], [10.271, 9.468, 13.813], [9.964, 3.666, 13.157], [6.356, 9.006, 6.223], [0.539, 3.223, 8.018], [4.599, 8.04, 8.022], [6.115, 2.644, 11.234], [8.24, 6.83, 10.573], [6.984, 7.48, 12.734], [5.016, 5.669, 5.973], [3.93, 6.607, 8.448], [7.277, 10.064, 10.742], [1.24, 7.385, 9.288], [2.709, 4.908, 11.909], [9.648, 1.973, 6.289], [4.716, 5.544, 7.55], [1.306, 0.85, 10.3], [10.43, 6.488, 9.006], [6.643, 5.344, 5.889], [5.637, 10.237, 8.812], [2.336, 6.854, 8.206], [2.965, 3.714, 7.432], [6.07, 1.26, 8.443], [7.593, 3.125, 11.649], [5.596, 8.002, 12.092], [10.417, 3.417, 6.499], [4.815, 8.59, 6.493], [9.679, 10.407, 12.651], [9.85, 0.458, 8.532], [9.906, 9.844, 11.102], [8.129, 0.198, 13.011], [2.477, 2.26, 12.259], [1.9, 7.186, 10.859], [3.967, 4.629, 5.226], [7.546, 1.38, 7.796], [0.984, 8.976, 9.098], [6.721, 0.022, 12.211], [3.644, 0.997, 6.708], [3.87, 9.921, 6.278], [9.304, 4.615, 6.269], [4.786, 3.55, 11.484], [1.226, 3.705, 5.517], [9.021, 5.827, 9.565], [8.858, 4.079, 12.054], [8.76, 9.914, 6.45], [3.258, 1.998, 5.461], [0.213, 10.279, 9.718], [5.582, 9.483, 12.747], [6.04, 2.29, 9.666], [8.141, 5.321, 12.816], [0.226, 1.195, 12.677], [2.073, 2.758, 8.384], [5.116, 7.46, 16.261], [3.154, 9.103, 21.953], [8.438, 3.893, 18.224], [8.459, 7.773, 20.153], [1.402, 7.988, 22.238], [1.423, 7.651, 20.112], [1.191, 0.075, 19.693], [8.102, 4.149, 16.099], [10.14, 8.077, 18.139], [4.778, 5.174, 19.892], [8.425, 5.276, 19.719], [1.28, 5.172, 19.539], [2.973, 1.318, 19.634], [3.112, 6.182, 19.544], [7.078, 2.212, 17.826], [10.152, 0.076, 23.341], [8.401, 4.173, 23.767], [4.9, 4.172, 23.774], [2.289, 2.061, 17.858], [8.404, 1.367, 23.716], [1.404, 9.427, 23.765], [4.932, 7.752, 19.943], [4.55, 2.128, 16.683], [10.073, 2.603, 18.075], [10.151, 9.103, 21.952], [8.4, 9.425, 23.767], [4.901, 6.616, 23.717], [3.153, 5.323, 23.343], [10.149, 1.326, 21.756], [3.154, 0.072, 23.344], [1.399, 6.617, 23.71], [8.343, 2.611, 20.09], [1.398, 1.368, 23.713], [10.208, 1.406, 19.684], [10.152, 6.476, 19.555], [6.808, 7.538, 18.083], [6.652, 0.074, 23.343], [3.154, 3.853, 21.952], [8.4, 2.737, 22.241], [8.628, 0.116, 19.595], [6.648, 3.854, 21.953], [3.154, 1.326, 21.761], [4.902, 9.424, 23.77], [1.296, 3.897, 17.827], [6.646, 6.577, 21.761], [3.104, 7.567, 17.964], [6.649, 9.105, 21.951], [1.402, 2.599, 20.164], [10.151, 6.575, 21.757], [8.4, 7.988, 22.241], [6.65, 5.322, 23.345], [4.903, 8.668, 17.909], [4.888, 2.031, 20.014], [8.246, 8.99, 18.506], [8.358, 9.729, 16.604], [3.087, 0.713, 16.465], [1.404, 4.175, 23.767], [3.153, 6.576, 21.759], [4.905, 1.367, 23.719], [5.274, 5.015, 15.431], [8.403, 6.614, 23.711], [6.003, 3.327, 16.242], [6.46, 6.172, 19.665], [10.153, 3.851, 21.952], [4.902, 7.986, 22.242], [1.403, 2.737, 22.239], [10.153, 5.323, 23.34], [6.598, 4.935, 17.895], [6.748, 1.304, 19.607], [6.368, 10.11, 18.524], [4.901, 2.736, 22.244], [6.65, 1.328, 21.759], [10.043, 5.201, 17.658], [1.491, 9.757, 16.7], [2.139, 1.409, 14.907], [6.769, 6.293, 16.28], [2.158, 9.877, 12.36], [3.495, 10.175, 18.572], [1.659, 9.014, 18.542], [8.722, 6.842, 15.642], [9.413, 4.565, 10.556], [2.954, 5.028, 17.634], [10.217, 8.609, 15.856], [4.801, 10.023, 16.304], [3.384, 6.275, 15.915], [1.119, 8.14, 12.995], [1.082, 2.76, 14.122], [6.64, 0.461, 16.368], [0.977, 4.032, 15.699], [6.726, 1.89, 15.117], [9.624, 5.106, 15.436], [1.534, 7.31, 14.724]]}, "structure_after_r2SCAN": {"cell_angstrom": [10.5, 10.5, 29.0], "elements": "O Si O Si O O O Si O O Si Si O O Si Si O Si O Si O O O O O O Si O O Si Si O Si O O O O O O O O O Si O Si Si Si Si O O O O O O O O Si Si O O O O Si Si O O Si O O O O Si O O Hf O Hf O O O O O O O Hf Hf O Hf O O O O O O O O O O O Hf O Hf O O O Hf Hf O Hf O Hf O O O O Hf O O O O O Hf Hf Hf O Hf O Hf O O O O O Hf Hf O Hf Hf Hf O Hf O Hf O O O O Sc O O Sc O O O Gd O Gd Sc Sc Sc O O Sc O", "tags": "10011010111001110001011000111001110010000001100101111000100010110011111012112111111111122212211122222221211122212221212122211111222121122221112211111111111111111111", "positions_angstrom": [[5.699, 1.322, 11.932], [8.084, 5.656, 6.654], [2.458, 1.23, 7.85], [1.691, 0.854, 11.849], [4.061, 6.079, 9.966], [4.621, 7.228, 5.559], [2.586, 3.236, 9.836], [8.967, 0.831, 7.238], [4.099, 7.231, 12.339], [5.647, 8.142, 10.477], [3.185, 3.488, 11.298], [7.81, 8.662, 6.855], [7.625, 8.585, 8.488], [9.654, 7.309, 12.705], [3.208, 6.354, 11.297], [6.564, 9.154, 9.597], [8.011, 5.58, 8.282], [2.859, 3.557, 5.821], [8.404, 7.239, 6.327], [8.241, 6.8, 12.214], [5.014, 1.647, 7.296], [10.236, 9.598, 13.674], [9.807, 3.693, 13.118], [6.356, 9.006, 6.223], [0.539, 3.223, 8.018], [4.599, 8.04, 8.022], [6.059, 2.661, 11.148], [8.222, 6.866, 10.563], [6.839, 7.425, 12.735], [5.016, 5.669, 5.973], [3.93, 6.607, 8.448], [7.265, 10.041, 10.755], [1.23, 7.392, 9.268], [2.689, 4.933, 11.914], [9.648, 1.973, 6.289], [4.716, 5.544, 7.55], [1.346, 0.88, 10.226], [10.43, 6.488, 9.006], [6.643, 5.344, 5.889], [5.637, 10.237, 8.812], [2.336, 6.854, 8.206], [2.965, 3.714, 7.432], [6.07, 1.26, 8.443], [7.559, 3.037, 11.563], [5.507, 8.061, 12.106], [10.417, 3.417, 6.499], [4.815, 8.59, 6.493], [9.644, 10.526, 12.529], [9.85, 0.458, 8.532], [9.9, 9.86, 11.029], [8.114, 0.379, 12.9], [2.497, 2.296, 12.194], [1.837, 7.18, 10.842], [3.967, 4.629, 5.226], [7.546, 1.38, 7.796], [0.984, 8.976, 9.098], [6.68, 0.093, 12.194], [3.644, 0.997, 6.708], [3.87, 9.921, 6.278], [9.304, 4.615, 6.269], [4.787, 3.626, 11.431], [1.226, 3.705, 5.517], [9.005, 5.86, 9.561], [8.753, 4.058, 11.961], [8.76, 9.914, 6.45], [3.258, 1.998, 5.461], [0.244, 10.3, 9.688], [5.6, 9.526, 12.8], [5.994, 2.376, 9.573], [7.961, 5.271, 12.677], [0.183, 1.31, 12.467], [2.073, 2.758, 8.384], [4.679, 7.139, 15.926], [2.694, 8.925, 21.532], [8.017, 3.682, 17.886], [7.991, 7.588, 19.746], [0.942, 7.81, 21.817], [0.953, 7.48, 19.723], [0.744, -0.096, 19.276], [7.702, 3.922, 15.759], [9.67, 7.905, 17.762], [4.375, 4.989, 19.574], [7.987, 5.088, 19.356], [0.826, 5.014, 19.276], [2.543, 1.098, 19.227], [2.698, 5.981, 19.213], [6.707, 2.012, 17.45], [9.693, -0.102, 22.92], [7.941, 3.995, 23.346], [4.44, 3.994, 23.354], [1.961, 1.871, 17.459], [7.944, 1.189, 23.295], [0.944, 9.249, 23.344], [4.466, 7.544, 19.544], [4.341, 1.677, 16.354], [9.662, 2.395, 17.696], [9.692, 8.925, 21.531], [7.941, 9.247, 23.346], [4.442, 6.438, 23.297], [2.694, 5.145, 22.922], [9.689, 1.148, 21.336], [2.694, -0.106, 22.923], [0.939, 6.439, 23.289], [7.898, 2.414, 19.691], [0.938, 1.19, 23.293], [9.74, 1.183, 19.287], [9.703, 6.299, 19.18], [6.359, 7.32, 17.708], [6.192, -0.104, 22.922], [2.695, 3.675, 21.531], [7.94, 2.559, 21.82], [8.164, -0.072, 19.152], [6.188, 3.676, 21.533], [2.694, 1.148, 21.34], [4.443, 9.246, 23.35], [0.899, 3.679, 17.68], [6.187, 6.399, 21.34], [2.645, 7.323, 17.596], [6.19, 8.927, 21.53], [0.959, 2.427, 19.71], [9.692, 6.397, 21.336], [7.941, 7.81, 21.82], [6.191, 5.144, 22.924], [4.439, 8.391, 17.528], [4.445, 1.818, 19.598], [7.754, 8.786, 18.107], [7.845, 9.481, 16.2], [2.686, 0.436, 16.129], [0.945, 3.997, 23.346], [2.693, 6.398, 21.339], [4.446, 1.189, 23.299], [4.849, 4.68, 15.065], [7.943, 6.436, 23.29], [5.666, 3.042, 15.849], [6.041, 5.962, 19.285], [9.693, 3.673, 21.531], [4.442, 7.808, 21.821], [0.944, 2.559, 21.819], [9.693, 5.145, 22.919], [6.179, 4.699, 17.546], [6.295, 1.101, 19.182], [5.882, 9.898, 18.119], [4.441, 2.558, 21.823], [6.191, 1.15, 21.339], [9.644, 4.981, 17.366], [1.048, 9.598, 16.324], [1.93, 1.305, 14.564], [6.348, 6.025, 15.922], [2.148, 9.903, 12.261], [3.063, 9.946, 18.193], [1.208, 8.807, 18.151], [8.322, 6.588, 15.344], [9.363, 4.563, 10.505], [2.584, 4.741, 17.489], [9.702, 8.415, 15.489], [4.281, 9.654, 15.88], [2.92, 5.923, 15.647], [1.026, 8.193, 12.864], [0.992, 2.8, 13.959], [6.05, 0.205, 15.96], [0.794, 4.019, 15.511], [6.354, 1.63, 14.682], [9.289, 4.885, 15.177], [1.379, 7.168, 14.436]]}, "run_times": ["melt and quench of 2 cells with the learned potential PET-MAD, 64 runs (164 atoms): 2,049 to 6,253 s each on 4 vCPUs (AMD EPYC, Intel Xeon).", "r²SCAN relaxation in VASP, 128 runs (164 atoms): 1,185 to 4,456 s each on 16 vCPUs (AMD EPYC, Intel Xeon).", "HSE06 single point in VASP, 4 runs (164 atoms): 1,251 to 1,996 s each on 16 vCPUs (AMD EPYC, Intel Xeon)."]}